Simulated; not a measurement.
{"formula": "FeP2", "space_group": "Pnnm", "property": "large polarons", "method": {"name": "r²SCAN, by Fröhlich's model and Feynman's solution of it, from the band masses, the Born charges and the vibrations at Γ", "program": "dft", "known_error": "In our tests on six simple semiconductors and halides, the electrons' coupling lay within 20% of the value that follows from measurements in five (listed by Devreese, arXiv:cond-mat/0004497) and was half of it in CuCl (whose measured phonon we took from memory), and holes, edges of d or f bands and compounds of Pb, Bi or Po weren't tested."}, "notes": ["Masses are in electron masses, at the polar phonons' energy from each band edge, and α is the Fröhlich coupling. The model leaves out short-range forces, which can trap a carrier whatever its α.", "Here k is in the reciprocal vectors of the cell that is given."], "caution": "Some of these results are doubtful; see the notes after them.", "values": {"electron_frohlich_coupling": 0.372, "electron_polaron_binding_meV": 21, "electron_polaron_mass_m_e": 1.3, "hole_frohlich_coupling": 0.503, "hole_polaron_binding_meV": 29, "hole_polaron_mass_m_e": 2.6, "mean_longitudinal_polar_phonon_meV": 57}, "structure": {"cell": {"a": 4.928, "b": 5.633, "c": 2.718}, "sites": [["Fe", "2a", 0, 0, 0], ["P", "4g", 0.1713, 0.3692, 0]], "relaxed_in": "r²SCAN", "starting_structure": "a calculated one from the Materials Project"}, "ground_state": {"method": "r²SCAN", "program": "dft", "energy_above_hull_meV_per_atom": 0, "magnetic_order": "none"}, "notes_on_the_results": {"notes": ["ε∞ is 18.36 and ε₀ is 30.4, and 1/ε∞ − 1/ε₀, as a mean over directions, is 0.0214. The longitudinal polar modes that screen most lie between 45 and 61 meV.", "Electrons, at a point near k = (0, 0, 0.27): the conductivity mass is 1.2, and α uses ⟨√m⟩² = 1.3. Summed over the polar modes, α is 0.37, and with a mean phonon of 56 meV the length √(ħ/2mω) is 7.3 Å. The polaron is bound by 21.0 meV, and its mass is 1.3. By direction and band, the masses run from about 0.84 to 2.5 or more, so one mass stands for them only roughly.", "Holes, at a point near k = (0, 0.45, 0.22): the conductivity mass is 2.3, and α uses ⟨√m⟩² = 2.3, over 2 bands. Summed over the polar modes, α is 0.50, and with a mean phonon of 56 meV the length √(ħ/2mω) is 5.4 Å. That is only a few atomic spacings, so the model's values are rough. The polaron is bound by 28.5 meV, and its mass is 2.6. By direction and band, the masses run from about 0.77 to 4.3 or more, so one mass stands for them only roughly. Another valley at the zone-boundary point k = (0.5, 0.5, 0.5), 0.08 eV further from the gap, is left out.", "With so narrow a calculated gap, ε∞ and a light band's mass can be far off, and the polarons' values with them.", "The remaining notes are on the crystal's structure and ground state.", "At its size, the gap in r²SCAN is typically 20 to 40% too narrow, by our tests, and can be under half the real one."]}, "run_times": {"this_property": ["r²SCAN DFPT Γ-point phonons, permittivity and Born charges with their ground state (6 atoms, 320 k-points, further k-points of its own for the field's response): 24 s on 16 vCPUs (AMD EPYC).", "r²SCAN single point with band energies, 6 runs (6 atoms, 320 k-points): from 6 s (bands at 1 k-point) to 9 s (bands at 204 k-points) on 4 vCPUs (AMD EPYC), summing to 44 s.", "Together these used 9.3 vCPU-minutes."]}}